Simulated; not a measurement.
{"formula": "YScGe", "space_group": "I4/mmm", "property": "magnetic ground state among collinear orders", "method": {"name": "r²SCAN", "program": "dft", "known_error": "On metals with no moment on V to Ni or in an f shell in our tests, it told rightly whether a magnet has a net moment or is an antiferromagnet in 4 of 7, gave moments to 7 of 18 that have no magnetic order, and made weak magnets' moments several times too large. Its competing phases and elements may have used any of our builds. Put on one zero, their energies agreed within 0.13 meV per atom in nine of ten, but about one magnetic run in fifty ended in another state."}, "notes": ["The moments are spins alone, and a site's is that within a sphere whose radius is about 0.4 of its atom's shortest bond.", "The polarisation is averaged over about 0.1 eV.", "r²SCAN can give a metal moments that are too large, or that the real one lacks, and can choose the wrong order."], "caution": "Some of these results are doubtful; see the notes after them.", "structure": {"cell": {"a": 4.239, "c": 15.534}, "sites": [["Y", "4e", 0, 0, 0.1775], ["Sc", "4c", 0, 0.5, 0], ["Ge", "4e", 0, 0, 0.3728]], "relaxed_in": "r²SCAN", "starting_structure": "a calculated one from the Open Quantum Materials Database"}, "values": {"magnetic_order": "ferromagnetic", "kind_of_order_is_decided_in_this_method": true, "net_moment_μB_per_formula_unit": 0.86, "magnetisation_T": 0.14, "site_moments_μB": {"Y": 0.21, "Sc": 0.25, "Ge": -0.05}, "spin_polarisation_at_fermi_level_percent": 53, "list_of_orders": [{"order": "parallel spins", "energy_meV_per_magnetic_atom": 0}, {"order": "spins opposed in all of the Y–Y pairs at 5.52 Å (no moment on Sc)", "energy_meV_per_magnetic_atom": 13.1}, {"order": "no moments", "energy_meV_per_magnetic_atom": 28}]}, "ground_state": {"method": "r²SCAN", "program": "dft", "energy_above_hull_meV_per_atom": 0}, "notes_on_the_results": {"notes": ["By their coarse meshes of k-points, the list's energies can be several meV off.", "This is the lowest state found from 11 collinear starts. The list's distances and energies, per Y or Sc atom, are from rougher runs with fewer k-points, on the structure relaxed from parallel spins. With the full k-points, and relaxed only where that promised a gain, the best other state lies 12.5 meV per Y or Sc atom higher."]}}